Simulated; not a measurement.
{"formula": "UN", "space_group": "Fm-3m", "property": "relaxed structure and ground state", "method": {"name": "OFR2", "program": "VASP 6.6.1", "in_general": "The crystal is relaxed with density functional theory in VASP, a plane-wave PAW code, using OFR2, a meta-GGA functional that takes the density's Laplacian in place of the orbitals' kinetic energy, with spin. DFT starts from a learned potential's guess (PET-MAD or PET-OMat) where that lies near the starting structure, and from the starting structure too where the guess goes far. A few collinear magnetic orders are tried wherever a moment survives, and the relaxation keeps the starting symmetry unless such an order lowers it. All this is at 0 K, for perfectly ordered crystals, without zero-point energy, spin–orbit coupling, a Hubbard U or long-range dispersion forces. VASP gives the energies, forces and stresses, and our own optimiser moves the atoms and the cell, with the stress corrected for the finite cutoff. In our tests 14 of 17 magnets with up to four atoms gave a result, for 4 to 38 core-hours each, and most larger ones hadn't after three hours on 16 CPUs. Its stress missed its energy's slope by enough to move the volumes of elemental H, Mn and Fe by 4 to 5%, and its forces on Zr were noisy by up to 0.08 eV/Å. Two elements that it doesn't take here converged in it to energies that seem too low by over 0.1 eV per atom, and a compound could do the same.", "caveats": ["The moments on uranium are the spins alone, without the orbital moment, which opposes the spin and is usually as large or larger. The real moments on uranium, and their order, may be quite different, and in many such metals they vanish.", "Spin–orbit coupling, which is left out, splits the 5f bands of uranium, and DFT can miss strong correlation in them, so the real states at the Fermi level may be quite different.", "In our tests this functional took one or more elements, which it isn't run on, to energies that seem too low by over 0.1 eV per atom. A compound could do the same."]}, "notes": ["The moments on uranium are the spins alone, without the orbital moment, which opposes the spin and is usually as large or larger. The real moments on uranium, and their order, may be quite different, and in many such metals they vanish.", "Uranium has no stable isotope, so this crystal is radioactive."], "caution": "Some of these results are doubtful; see the notes after them.", "structure": {"cell": {"a": 4.834}, "sites": [["U", "4a", 0, 0, 0], ["N", "4b", 0.5, 0.5, 0.5]], "relaxed_in": "OFR2", "starting_structure": "a measured one from the Crystallography Open Database", "before_relaxation": {"space_group": "Fm-3m", "cell": {"a": 4.89}, "sites": [["U", "4a", 0, 0, 0], ["N", "4b", 0.5, 0.5, 0.5]]}}, "values": {"volume_Å3_per_atom": 14.12, "density_g_per_cm3": 14.82, "formation_energy_eV_per_atom": -1.442, "band_gap_eV": 0.0, "magnetic_order": "ferromagnetic", "net_spin_moment_μB_per_formula_unit": 1.22, "largest_atomic_spin_moment_μB": 1.0}, "measured": ["Measured at an unlisted temperature: a = 4.890 Å (Monatshefte für Chemie 110, 1109, 1979; COD 1537957). The relaxed volume is 3.4% smaller."], "notes_on_the_results": {"notes": ["Relaxed UN: space group Fm-3m, 2 atoms in the primitive cell, 14.12 Å³ per atom, 14.82 g/cm³", "Neighbours: U has 6 N at 2.42 Å and 12 U at 3.42 Å [UN₆ octahedron]. N has 6 U at 2.42 Å.", "Formation energy: −1.442 eV per atom, from α-U (space group Cmcm) and N₂ molecules.", "Magnetism: ferromagnetic, with a net moment of 1.22 μB per formula unit (μ₀M = 0.502 T). The pairs that N bridges at over 140° are U–N–U at 4.83 Å (180°). The moments within atomic spheres, whose radii are about 0.4 of each atom's shortest bond and so grow with it, are U 1.00, N −0.06 μB.", "This is the lowest state found from 15 collinear starts. On the structure relaxed from parallel spins, rougher runs with fewer k-points give the states these energies in meV per U, by the share of U–U pairs that are opposed: parallel, 0; half at 3.42 Å and all at 4.83 Å, +28; 1/3 at 3.42 Å and 1/3 at 4.83 Å, +30; 1/4 at 3.42 Å and half at 4.83 Å, +31. With each relaxed and with the full k-points, the best other state lies 23 meV per U higher. The list leaves out further states, from +63 up.", "The fillings of the 5f orbitals in these states weren't compared, so some of the difference between them may not be a coupling of the spins. A test from parallel spins can end in the filling that they have here, and so can't rule that out.", "Band gap (OFR2): none, so it is a metal. The density of states at the Fermi level, averaged over about 0.1 eV, is 1.43 per eV per atom. Its spin polarisation is 50%, in favour of the majority spin. Spin–orbit coupling, which is left out, splits the 5f bands of uranium, and DFT can miss strong correlation in them, so the real states at the Fermi level may be quite different."]}, "run_times": {"this_calculation": ["VASP, OFR2 single point, 19 runs (light settings): from 31 s (2 atoms, 11×11×11 k-mesh) to 7.3 min (8 atoms, 432 k-points, spin-polarised) on 4 vCPUs (AMD EPYC), summing to 51 min.", "VASP, OFR2 single point, 2 runs (8 atoms, spin-polarised): 3.3 min (384 k-points) and 6.5 min (1,024 k-points) on 16 vCPUs.", "The learned potential PET-OMat, finite-difference Hessian to precondition DFT's relaxation, 6 runs: from 8 s (2 atoms) to 10 s (4 atoms) on 4 vCPUs (AMD EPYC), summing to 53 s.", "VASP, OFR2 relaxation (2 atoms, 12×12×12 k-mesh, spin-polarised, 3 steps): 1.7 min on 4 vCPUs (AMD EPYC).", "VASP, OFR2 relaxation, 5 runs (spin-polarised): from 5.7 min (4 atoms, 432 k-points, 4 steps) to 8.9 min (4 atoms, 2,048 k-points, 4 steps) on 16 vCPUs, summing to 36 min.", "VASP, OFR2 single point with band energies (2 atoms, 16×16×16 k-mesh, bands at 132 k-points, spin-polarised): 88 s on 4 vCPUs (AMD EPYC).", "Together these used 16 vCPU-hours."]}}